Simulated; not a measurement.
{"formula": "SrNi2(PO4)2", "space_group": "R-3", "property": "refractive index and optical absorption", "method": {"name": "r²SCAN+U by independent particles, moved to HSE06's gap, without excitons, local fields, phonons or spin–orbit coupling", "program": "dft", "known_error": "We have no test on magnets, and in our tests on 54 other crystals with direct gaps over 1.2 eV, it missed the refractive index measured below the gap by 3% on average."}, "notes": ["In a magnet one shift for all transitions is crude, and those within an ion's own shell, which colour many such crystals, are missing.", "The onsets share the error of HSE06's gap. In our tests on 44 magnetic insulators of 3d metals, HSE06 missed the measured gap, mostly an edge of absorption, by 0.7 eV on average, and was usually too wide.", "Coordinates of k are in the reciprocal axes of the conventional cell.", "The remaining notes are on the crystal's structure and ground state.", "In our tests on oxides of divalent Mn or Ni, the gap in r²SCAN with a U was mostly too narrow, by up to 1.8 eV.", "r²SCAN+U can choose the wrong magnetic order, or give one to a crystal that really has none."], "caution": "The crystal's structure or ground state is in some doubt; see the notes after the results.", "values": {"refractive_index_at_long_wavelengths": 1.75, "electronic_permittivity": 3.05, "refractive_index_at_589_nm": 1.76, "birefringence_at_long_wavelengths": 0.003, "birefringence_at_589_nm": 0.003, "abbe_number": 58, "onset_of_direct_absorption_at_1_per_μm_eV": 5.62, "onset_above_band_gap_eV": 0.0, "onset_of_direct_absorption_at_10_per_μm_eV": 5.75, "direct_absorption_at_589_nm_per_μm": 0, "efficiency_of_an_ideal_solar_cell_0.5_μm_thick_by_direct_absorption_percent": 0.0}, "structure": {"cell": {"a": 4.778, "c": 22.12}, "sites": [["Sr", "3a", 0, 0, 0], ["Ni", "6c", 0, 0, 0.1698], ["P", "6c", 0, 0, 0.4219], ["O", "6c", 0, 0, 0.3537], ["O", "18f", 0.0127, 0.3146, 0.5551]], "relaxed_in": "r²SCAN+U (U = 2.4 eV on Ni)", "starting_structure": "a calculated one from the Open Quantum Materials Database"}, "ground_state": {"method": "r²SCAN+U", "program": "dft", "energy_above_hull_meV_per_atom": 0, "magnetic_order": "antiferromagnetic"}, "notes_on_the_results": {"notes": ["Every transition is moved up by 1.28 eV, which makes the least direct gap 5.62 eV, as in HSE06. That is also its band gap.", "The transition across r²SCAN+U's least direct gap, at a point near k = (0.64, −0.32, 0.28), is weak: its Kane energy 2|p|²/m is 0.16 eV, as a mean over polarisations (0.24 across c and 0.01 along c). No transition at that point up to 3.0 eV higher has a mean Kane energy of 1 eV.", "The polarisations' onsets lie close together: their spread, from where one reaches 1 per μm to where all do, is 0.06 eV.", "Up to 13 eV, the mean ε₂, smoothed by 0.1 eV, has peaks of 1.3 at 6.2 eV, 1.0 at 7.2 eV, 3.2 at 10.3 eV and 3.2 at 11.9 eV.", "The remaining notes are on the crystal's structure and ground state.", "In rougher runs, whose k-points may differ, another magnetic order lies only 0.3 meV per Ni above the one that is given, and has a gap in r²SCAN+U that is about 0.3 eV narrower."]}, "run_times": {"this_property": ["HSE06 single point with band energies (13 atoms, 32 k-points, bands at 3 k-points, spin-polarised): 41 s on 16 vCPUs (AMD EPYC).", "r²SCAN+U single point with independent-particle optics (13 atoms, 256 k-points, 102 bands, k·p interpolation between the k-points, spin-polarised): 45 s on 16 vCPUs (AMD EPYC).", "r²SCAN+U single point with independent-particle optics (13 atoms, 256 k-points, 1 k-point for the optics, 37 empty bands, spin-polarised): 30 s on 16 vCPUs (AMD EPYC).", "Together these used 31 vCPU-minutes."]}}